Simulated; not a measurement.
{"formula": "Ca3Al2N4", "space_group": "Pnna", "property": "spin–orbit splittings at the band edges", "method": {"name": "r²SCAN with spin–orbit coupling", "program": "dft", "known_error": "In our tests on 11 semiconductors with no atom heavier than tellurium, r²SCAN's split-off energies were typically 5% under the measured ones (in Carrier and Wei, arXiv:cond-mat/0403409), while its gaps are usually too narrow, and its spin splittings have had only one test against measurement (Sakano et al., arXiv:1205.3005)."}, "notes": ["The bands, and so the gap, were made self-consistent with spin–orbit coupling, with no atom moved.", "The crystal has an inversion, which with time reversal keeps every level twofold, so no band's spins are split.", "Coordinates of k are in the reciprocal axes of the conventional cell.", "The remaining notes are on the crystal's structure and ground state.", "The gap in r²SCAN is typically 20 to 30% too narrow, by our tests."], "structure": {"cell": {"a": 5.637, "b": 9.724, "c": 9.019}, "sites": [["Ca", "4c", 0.25, 0, 0.0969], ["Ca", "8e", 0.1173, 0.1548, 0.4148], ["Al", "4c", 0.25, 0, 0.7703], ["Al", "4d", 0.6661, 0.25, 0.25], ["N", "8e", 0.0086, 0.0963, 0.6663], ["N", "8e", 0.1194, 0.6466, 0.6231]], "relaxed_in": "r²SCAN", "starting_structure": "a calculated one from the Open Quantum Materials Database"}, "values": {"r²SCAN_gap_without_the_coupling_eV": 3.04, "r²SCAN_gap_with_the_coupling_eV": 3.04, "valence_top_at": "near k = (0.5, 0.08, 0.5)", "conduction_bottom_at": "Γ", "valence_spin_splitting_meV": 0, "valence_spin_splitting_coefficient_α_eV_Å": 0, "conduction_spin_splitting_meV": 0, "conduction_spin_splitting_coefficient_α_eV_Å": 0}, "ground_state": {"method": "r²SCAN", "program": "dft", "energy_above_hull_meV_per_atom": 9, "magnetic_order": "none"}, "notes_on_the_results": {"notes": ["Without the coupling, neither edge is a threefold level that lies clear of the other bands, so no split-off energy is given.", "The remaining notes are on the crystal's structure and ground state.", "The crystal lies 9 meV per atom above another structure of this formula, a measured one (COD 4321678) in space group P2_12_12_1."]}, "run_times": {"this_property": ["r²SCAN+SOC single point with band energies (36 atoms, 24 k-points, with a search for the band edges over many further k-points): 27 s on 16 vCPUs (AMD EPYC)."]}}